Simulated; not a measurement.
{"formula": "Ca3Mn2W2O12", "space_group": "P1", "property": "effective masses", "method": {"name": "r²SCAN+U without spin–orbit coupling or phonons, as the bare bands' conductivity masses, averaged over each edge's carriers at 300 K", "program": "The DFT code and BoltzTraP2 26.3.1"}, "notes": ["A carrier's mass is the harmonic mean over directions.", "The distance to the next band is the least at one k-point, among the states within 0.1 eV of the edge.", "Spin–orbit coupling on its heavy atoms can change the masses markedly.", "The moments are held in their order, which a real crystal may have lost at 300 K. Another order, even of nearly the same energy, can halve or double a heavy mass.", "Values are capped at 50 mₑ. A heavier mass is only rough, and the interpolation's noise can make it far too light.", "These masses can depend strongly on the U, and with the same U two codes differed by a quarter in one of our tests. Real carriers in such a crystal may hop as small polarons, which are left out.", "The remaining notes are on the crystal's structure and ground state.", "In our tests on oxides, the gap in r²SCAN with a U missed measured ones by 0.5 eV on average, and was about as often too wide as too narrow.", "r²SCAN+U can choose the wrong magnetic order, or give one to a crystal that really has none."], "caution": "Some of these results are doubtful; see the notes after them.", "values": {"electron_mass_mₑ": 1.0, "electron_masses_by_direction_mₑ": {"along c": 0.42, "along [1−10]": 2.0, "along [110]": "over 50"}, "electron_density_of_states_mass_mₑ": 3.4, "effective_density_of_conduction_states_at_300_K_per_cm3": 1.5e+20, "distance_to_the_next_conduction_band_of_its_spin_eV": 0.39, "hole_mass_mₑ": 5.4, "hole_masses_by_direction_mₑ": {"at 21° from a": 2.9, "at 12° from c": 6.3, "at 21° from the normal to the ac plane": 18}, "hole_density_of_states_mass_mₑ": 5.1, "effective_density_of_valence_states_at_300_K_per_cm3": 2.9e+20, "distance_to_the_next_valence_band_of_its_spin_eV": 0.04}, "structure": {"cell": {"a": 5.436, "b": 5.552, "c": 7.507, "alpha": 89.34, "beta": 89.68, "gamma": 85.73}, "sites": [["Ca", "1a", 0, 0, 0], ["Ca", "1a", 0.0018, 0.0974, 0.4964], ["Ca", "1a", 0.5217, 0.4954, 0.0015], ["Mn", "1a", 0.0091, 0.5462, 0.2476], ["Mn", "1a", 0.5012, 0.0355, 0.7529], ["W", "1a", 0.0083, 0.549, 0.7375], ["W", "1a", 0.5019, 0.0348, 0.2619], ["O", "1a", 0.0946, 0.5654, 0.0016], ["O", "1a", 0.1717, 0.836, 0.7177], ["O", "1a", 0.2196, 0.8625, 0.2813], ["O", "1a", 0.2858, 0.3212, 0.2893], ["O", "1a", 0.2848, 0.3298, 0.7121], ["O", "1a", 0.4244, 0.0702, 0.9995], ["O", "1a", 0.5845, 0.0178, 0.5021], ["O", "1a", 0.7163, 0.7608, 0.8071], ["O", "1a", 0.7171, 0.76, 0.1983], ["O", "1a", 0.7722, 0.2332, 0.211], ["O", "1a", 0.8126, 0.2851, 0.798], ["O", "1a", 0.9314, 0.5361, 0.4991]], "relaxed_in": "r²SCAN+U (U = 1.7 eV on Mn and 3 eV on W)", "starting_structure": "a calculated one from the Materials Project"}, "ground_state": {"method": "r²SCAN+U", "program": "dft", "energy_above_hull_meV_per_atom": 81, "magnetic_order": "antiferromagnetic"}, "notes_on_the_results": {"notes": ["Electrons: 0.42 mₑ along c, 1.98 along [1−10] and 150 along [110], with a harmonic mean of 1.05. Their density-of-states mass, with all bands and valleys, is 3.36 mₑ. At the edge's own wavevector, the next band of its spin lies 0.44 eV higher. Among the states within 0.1 eV of the edge, that vertical distance falls to about 0.39 eV.", "The gap of these bands, 1.32 eV, is well under HSE06's, 2.64, but HSE06 can overstate the gaps of such compounds, so either may be the nearer.", "The magnetic cell is twice as large as the crystal's primitive cell. That folds the bands, so the next band can be the same one, brought from another wavevector.", "The remaining notes are on the crystal's structure and ground state.", "In rougher runs, whose k-points may differ, another magnetic order lies only 1.9 meV per Mn above the one that is given, and has a gap in r²SCAN+U that is about 0.6 eV narrower."], "on_the_method": {"known_error": "We have no test on magnets or on bands as narrow as its holes', whose masses depend strongly on the functional and the U, and whose real carriers often hop as small polarons."}}, "run_times": {"this_property": ["r²SCAN+U single point with band energies, 6 runs (38 atoms, 96 k-points, spin-polarised): from 91 s (bands at 1 k-point) to 8.6 min (bands at 320 k-points) on 16 vCPUs (AMD EPYC), summing to 32 min.", "BoltzTraP2, band interpolation and Boltzmann transport (38 atoms, 8 bands, 587 irreducible k-points): 5 s on 4 vCPUs (Intel Xeon).", "Together these used 8.6 vCPU-hours."]}}